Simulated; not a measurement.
{"step": "SiH(CH3)3* → SiH(CH3)2* + CH3*", "covered_by": "Si*, 8 in the cell, or 7.8 a nm²", "face": "Ir(111)", "about": "Part of a network of reactions for the thermal atomic layer deposition of Ir on itself. The slab was cut from the crystal at rev-vdW-DF2's lattice (a = 3.859 Å), and is 11.1 Å thick, with its lowest 67% of atoms held. In rev-vdW-DF2's tests of this slab with Cl, CO and an adatom, a finer k-mesh than the energies' moved an energy of adsorption by up to 0.02 eV (1.0%), a wider cell (where the site was the same) by 0.05 eV (2.3%), and more held layers by 0.06 eV (2.9%), where the percentages are of those energies' mean size.", "method": "Plane-wave PAW DFT in our DFT code. rev-vdW-DF2 made the structures and vibrations, from starts that learned potentials proposed, and r²SCAN+rVV10, optB88-vdW and RPBE are single points on those structures. optB88-vdW is close kin to rev-vdW-DF2, so their agreement shows little. RPBE has no dispersion, so it binds large fragments too weakly, to the slab and to each other. A star marks what is adsorbed. Energies are electronic, with no zero-point energy unless they say so. PET-MAD ran with D3 dispersion. The slab is Ir96, with its lowest 64 atoms held, in a cell of 1.03 nm² by 32.5 Å, with a dipole correction. Its k-mesh is 2×2 shifted for structures and 3×3 shifted for energies, which are extrapolated from a Gaussian smearing of 0.2 eV. Each energy had a search for lower electronic states. rev-vdW-DF2's also tested for a magnet, and the other methods have spin only where it found one. In a bond or a structure the slab's atoms are marked (s) and the layer's (l), and z is from the slab's highest atom under the layer alone. Atoms count as bonded within 1.22 times the sum of their covalent radii plus 0.1 Å, and hollows of different stacking aren't told apart. Wavenumbers are with the slab held still, so by the reduced mass the stretch of a bond to one of its atoms is too low, by up to about half where that atom is much the lighter. The layer is held still too, so the stretch of a heavy atom's bond to one of its light atoms can be several times too low. The layer serves as the surface. Its atoms stay near their places in the lowest arrangement found in which all touch the slab, and none of the slab's moves by over about 1.8 Å. Each energy is taken against that layer alone. Whatever the equation names is added to the whole layer. Whether such a layer would form, or last at a process's temperature, isn't tested here. Each reactant and product is at its lowest found, in a cell of its own with the whole layer. But SiH(CH3)3* was sought by landing the free molecule, so a lower form may lie behind a barrier. A path may pass through such a form, and the values still count from the given one.", "the_layer_alone_in_rev-vdW-DF2": {"copies_by_their_bonds": {"Si to 3 Ir": 8}, "contacts_of_bonding_length_between_copies": {"Si–Si": 8}}, "search": "The learned potential PET-MAD began 18 scans and 40 guesses with the bonds half made, and refined the lowest. DFT tried 3 of its lowest paths, and a lower one may exist. Moves between sites are taken to be faster than the step.", "known_errors": ["Against 15 barriers of small molecules on Ru, Rh, Ir and NiAl, derived from measurements (three are those of functionals that match molecular beams, one of them RPBE), the mean absolute error was 0.41 eV (46% of the mean size) in rev-vdW-DF2, 0.50 (55%) in r²SCAN+rVV10, 0.35 (39%) in optB88-vdW and 0.16 (18%) in RPBE. On average rev-vdW-DF2 put the 7 from the gas 0.56 eV (77%) too low, the 5 splittings on the surface 0.29 eV (31%) too low and the 3 recombinations 0.28 eV (22%) too high. In rev-vdW-DF2, 29 differences between them of over 0.2 eV (0.87 on average) were 58% off, and 86% had the right sign. So rev-vdW-DF2 missed our pass mark (0.2 eV and 25%, with differences under 50% off and 85% right in sign). RPBE met it. Trends between faces are barely tested. No measured case had a halogen, a precursor or a large ligand, or was on Mo or a silicide.", "That check is of clean faces. Among spectators only two values were checked, water's binding among O on Ru and CO's barrier to burning among O on Rh (with 0.44 of a layer, against the measured 0.5), and the mean absolute error was 0.18 eV (20% of the mean size) in rev-vdW-DF2, 0.33 (37%) in r²SCAN+rVV10, 0.18 (21%) in optB88-vdW and 0.27 (30%) in RPBE. These are too few for a pass.", "A lower arrangement may exist. A fragment that is no step's reactant has seldom had such a start.", "Of 161 random states and tops on covered faces, a search twice as long from another seed found one lower by over 0.1 eV for 29 (18%), by 1.12 eV at most, and only a higher one for 25. It found one for 1 of the 2 that had none.", "In 14 random cases with no spin in the narrower cells, VASP's r²SCAN+rVV10 gave the saddles' heights over their two ends within 0.008 eV of this program's on average (1.0% of their mean size), and 0.04 eV at worst."], "outcome": "The top is a saddle that was converged on DFT's forces, with a negative curvature along its mode. DFT relaxations from its two sides gave the structures before and after it. Those could stop at 0.05 eV/Å, so either may be a shelf and no true minimum.", "top_above_the_reactants_eV": {"covered": {"rev-vdW-DF2": 1.24, "r²SCAN+rVV10": 1.09, "optB88-vdW": 1.32, "RPBE": 1.43, "range": "0.34 eV, 27% of their mean size (0.23 eV without RPBE)"}, "clean": {"rev-vdW-DF2": 0.99, "r²SCAN+rVV10": 1.01, "optB88-vdW": 1.06, "RPBE": 1.37}}, "top_above_the_free_molecule_eV": {"covered": {"rev-vdW-DF2": 0.84, "r²SCAN+rVV10": 0.66, "optB88-vdW": 0.82, "RPBE": 1.65, "range": "0.99 eV, 100% of their mean size (0.18 eV without RPBE)", "signs": "agree"}, "clean": {"rev-vdW-DF2": 0.55, "r²SCAN+rVV10": 0.45, "optB88-vdW": 0.52, "RPBE": 1.71}}, "rise_of_the_top_from_the_clean_face_eV": {"rev-vdW-DF2": 0.29, "r²SCAN+rVV10": 0.21, "optB88-vdW": 0.3, "RPBE": -0.06, "range": "0.36 eV, 167% of their mean size (0.09 eV without RPBE)", "signs": "differ, but only by RPBE's"}, "rates": {"about": "By transition-state theory, at kT/h over the highest in free energy of the top and the two sides, with no tunnelling, diffusion or count of equivalent paths. Where two fragments meet, a constant is per site, and is to be multiplied by both coverages. The adsorbate's atoms vibrate harmonically on a rigid slab, with imaginary modes and those under 50 cm⁻¹ raised to that, which understates the entropy of what is loosely bound. They leave out the layer's own vibrations and the entropy of its arrangements. The products apart have no energy here, so no rise to them is counted.", "°C": [200, 300, 400], "forward": {"rev-vdW-DF2_zero_point_change_to_the_top_eV": -0.05, "rev-vdW-DF2_prefactor_over_the_top_at_300_°C_per_s": "7.4e+11", "log10_rate_constant_per_s": {"rev-vdW-DF2": [-0.9, 1.4, 3.0], "r²SCAN+rVV10": [0.8, 2.7, 4.1], "optB88-vdW": [-1.8, 0.6, 2.3], "RPBE": [-2.9, -0.3, 1.5], "range": [3.7, 3.0, 2.6], "range_without_RPBE": [2.6, 2.1, 1.8]}}, "from_the_gas": {"about": "Of an ideal gas that is trapped at every collision, and then either leaves or takes this step, on 15 sites a nm².", "collisions_per_site_and_s_at_10_Pa": [9400.0, 8500.0, 7900.0], "log10_chance_per_collision": {"rev-vdW-DF2": [-12.5, -10.8, -9.6], "r²SCAN+rVV10": [-10.5, -9.2, -8.2], "optB88-vdW": [-12.3, -10.6, -9.5], "RPBE": [-21.2, -18.0, -15.7], "range": [10.7, 8.8, 7.5], "range_without_RPBE": [2.0, 1.6, 1.4]}}}, "in_rev-vdW-DF2": {"apart": {"SiH(CH3)3*": "no bond to the slab"}, "along_the_path": {"before": {"eV_against_the_top_on_the_structures_mesh": -1.16, "parting_Si5–C7_Å": 1.88, "bonded": "no bond to the slab"}, "top": {"eV_against_the_top_on_the_structures_mesh": 0.0, "parting_Si5–C7_Å": 2.55, "bonded": "C to 1 Si"}, "after": {"eV_against_the_top_on_the_structures_mesh": -2.4, "parting_Si5–C7_Å": 4.32, "bonded": "Si to 1 Si; C to 1 Si"}}, "at_the_top": {"bonds_to_the_slab_Å": {"C7–Si(l)": [1.95]}, "own_bonds_Å": {"C1–Si5": 1.86, "Si5–H6": 1.49, "Si5–C11": 1.85}, "bader_charge_e": -0.08, "bader_charges_e": {"C1": -0.78, "Si5": 2.47, "C7": -0.72, "C11": -0.8}, "work_function_eV": {"the_layer_alone": 5.23, "with_it": 3.58}, "wavenumbers_cm-1": "189i 50 59 64 92 106 129 148 160 177 204 228 414 622 635 656 696 766 798 820 831 863 908 993 1236 1241 1325 1368 1370 1375 1385 1395 2159 2681 2893 2929 2962 2994 2999 3022 3036 3077", "structure_Å": "C1 0.00 0.00 5.21; H2 0.81 0.64 4.82; H3 0.17 -0.23 6.27; H4 0.03 -0.95 4.65; Si5 -1.64 0.85 5.04; H6 -2.60 0.35 6.07; C7 -3.18 -0.46 3.48; H8 -2.77 -1.39 3.90; H9 -2.38 0.26 3.14; H10 -3.96 0.00 4.10; C11 -1.80 2.68 4.80; H12 -2.61 2.93 4.09; H13 -0.87 3.11 4.41; H14 -2.06 3.15 5.77; Si(l) -3.87 -0.76 1.69"}}, "notes": ["SiH(CH3)3* is taken as it lands from the gas, with no full bond from its Si to the slab. A form with one may be much lower, and may be the one in which it lands on another face.", "In RPBE the reactant lies above the free molecule at this structure, so barriers and rates from that state mean little there."], "doubts": ["Some of these results are doubtful; see the notes after them."], "notes_on_the_results": {"doubts": ["On PET-MAD 38 of 112 starts of SiH(CH3)3* on the clean face broke up, so it may split as it lands. Its state is only the lowest that stayed whole."]}, "run_times": ["a search for a fragment's layers with the learned potential PET-MAD (114 atoms): 1,962 s on 16 vCPUs (AMD EPYC).", "anneals by molecular dynamics, and relaxations with a learned potential, and not DFT (104 atoms): 110 s on one shared H100.", "relaxations with a learned potential, and not DFT (104 atoms): 1 s on one shared H100.", "rev-vdW-DF2 relaxation of a slab in our DFT code, 4 runs (104 atoms): 64 to 109 s each on 16 vCPUs (AMD EPYC).", "rev-vdW-DF2 single point on a slab in our DFT code, with a search for lower electronic states, 4 runs (104 to 118 atoms): 59 to 1,582 s each on 16 vCPUs (AMD EPYC, Intel Xeon).", "a search for a fragment's poses with the learned potential PET-MAD (118 atoms): 1,010 s on 16 vCPUs (AMD EPYC).", "a search for a step's saddles with the learned potential PET-MAD (118 atoms): 2,023 s on 16 vCPUs (Intel Xeon).", "rev-vdW-DF2 search for a saddle and its ends in our DFT code, with the learned potential PET-MAD choosing the steps (118 atoms): 2,435 s on 16 vCPUs (AMD EPYC).", "r²SCAN+rVV10 single point on a slab in our DFT code, with a search for lower electronic states, 2 runs (104 to 118 atoms): 380 to 444 s each on 16 vCPUs (AMD EPYC, Intel Xeon).", "optB88-vdW single point on a slab in our DFT code, with a search for lower electronic states, 2 runs (104 to 118 atoms): 122 to 145 s each on 16 vCPUs (Intel Xeon).", "RPBE single point on a slab in our DFT code, with a search for lower electronic states, 2 runs (104 to 118 atoms): 205 to 331 s each on 16 vCPUs (Intel Xeon).", "rev-vdW-DF2 force constants of an adsorbate by finite differences in our DFT code, 3 runs (118 atoms): 908 to 1,569 s each on 16 vCPUs (AMD EPYC, Intel Xeon)."]}